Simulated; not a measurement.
{"formula": "MnTe2", "space_group": "Pa-3", "property": "surface energy and work function", "of": {"face": "(1 0 0)", "termination": "half a plane of Mn, with Te at 0.80 Å beneath it as cut"}, "method": {"name": "r²SCAN+rVV10 on a slab", "program": "dft", "known_error": "In our r²SCAN tests on four faces of Fe and Ni, work functions were 0.25 to 1.0 eV too low, and Fe's mean surface energy matched measurement; other magnets' are untested."}, "notes": ["The slab was started in the crystal's magnetic order, and no other was tried at the face.", "The surface stress is rough: in our test on one face of a metal, it went from 0.8 to 1.9 N/m with the mesh and the thickness.", "The moments are sizes, for each element's outermost atoms, however deep those lie. Each is within a sphere whose radius is about 0.4 of its atom's shortest bond, so a change in that bond at the face changes the value by that alone.", "The cut leaves half of one plane on each side, and a face that ends in a whole plane can have very different values.", "The cut breaks 12.6 Mn–Te (2.86 to 2.89 Å) and 4.2 Te–Te (2.78 Å) bonds per nm², for the two new faces together.", "The slab is bare and stoichiometric. A learned potential (PET-OMat) chose its cut and starting positions, from which r²SCAN+rVV10 relaxed it. A reconstruction may have been missed, and no other thickness was tried.", "The values leave out spin–orbit coupling.", "The remaining notes are on the crystal's structure and ground state.", "r²SCAN+rVV10 can give a metal moments that are too large, or that the real one lacks, and can choose the wrong order.", "r²SCAN's large moments on Mn made several metals' volumes over 5% too large in our tests."], "caution": "Some of these results are doubtful; see the notes after them.", "values": {"surface_energy_J_per_m2": 0.72, "work_function_eV": 4.98, "tensile_surface_stress_averaged_over_directions_N_per_m": -0.1, "outer_atoms_move_out_from_slab_middle_A": {"Mn": -2.21}, "moment_within_spheres_of_topmost_atoms_μB": {"Mn": 3.68}, "their_moment_within_spheres_in_the_crystal_μB": {"Mn": 4.36}}, "structure": {"cell": {"a": 6.898}, "sites": [["Mn", "4a", 0, 0, 0], ["Te", "8c", 0.3837, 0.3837, 0.3837]], "relaxed_in": "r²SCAN+rVV10", "starting_structure": "a measured one from the Crystallography Open Database", "slab": {"atoms": 24, "thickness_A": 13.8, "surface_cell": {"a": 6.88, "b": 6.9, "gamma": 90.0}}}, "ground_state": {"method": "r²SCAN+rVV10", "program": "dft", "energy_above_hull_meV_per_atom": 0, "magnetic_order": "antiferromagnetic"}, "notes_on_the_results": {"notes": ["Relaxing forms new Mn–Te bonds of 2.63 Å in place of severed ones.", "It moves Mn atoms by up to 2.3 Å, so the values are of a face that has rearranged, and may no longer end as it was cut.", "Another cut of this face gives 0.43 J/m².", "The remaining notes are on the crystal's structure and ground state.", "In its magnetic order, a distortion strains the crystal by up to 0.3%, which is averaged out in the structure that is given.", "The ground state's bands, in r²SCAN+rVV10, touch or overlap only slightly, and that functional can close a real gap."]}, "run_times": {"this_property": ["The learned potential PET-OMat, first guess at the structure, which DFT may not use (12 atoms): 10 s on 4 vCPUs (AMD EPYC).", "The learned potential PET-OMat, screening and relaxations of candidate slabs, 3 runs (at most 96 atoms): from 46 s (1 face) to 3.2 min (8 faces) on 16 vCPUs, summing to 5.1 min.", "r²SCAN+rVV10 relaxation in a fixed cell, 5 runs (spin-polarised, cell with vacuum): from 1.9 min (24 atoms, 36 k-points, 5 steps) to 7.9 min (36 atoms, 24 k-points, 11 steps) on 16 vCPUs (AMD EPYC), summing to 27 min.", "r²SCAN+rVV10 single point, 8 runs (spin-polarised): from 59 s (12 atoms, 640 k-points) to 3.4 min (48 atoms, 32 k-points, cell with vacuum) on 16 vCPUs (AMD EPYC), summing to 16 min.", "r²SCAN+rVV10 single point with band energies (24 atoms, 64 k-points, bands at 16 k-points, spin-polarised, cell with vacuum): 1.9 min on 16 vCPUs (AMD EPYC).", "Together these used 14 vCPU-hours.", "These runs were for 5 cuts of its faces together."]}}